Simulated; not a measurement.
{"formula": "Na3Cr3SnO8", "space_group": "R-3m", "property": "band gap", "method": {"name": "HSE06, without phonons or spin–orbit coupling, but for the values that name the coupling", "program": "dft", "known_error": "In our tests on 44 magnetic insulators of 3d metals, HSE06 missed the measured gap, mostly an edge of absorption, by 0.7 eV on average, and was usually too wide."}, "notes": ["Whether the gap is direct is judged in the zone of the magnetic cell, which is twice as large as the crystal's primitive cell and folds its bands.", "Excitations within a partly filled d shell can absorb light far below this gap.", "That is with the moments along c, and is only an estimate, since a magnet's band edges may be other states in the two methods.", "The remaining notes are on the crystal's structure and ground state.", "r²SCAN+U can choose the wrong magnetic order, or give one to a crystal that really has none."], "caution": "The crystal's structure or ground state is in some doubt; see the notes after the results.", "structure": {"cell": {"a": 6.028, "c": 16.262}, "sites": [["Na", "9d", 0.5, 0, 0.5], ["Cr", "9e", 0.5, 0, 0], ["Sn", "3a", 0, 0, 0], ["O", "6c", 0, 0, 0.2692], ["O", "18h", 0.1644, 0.8356, 0.6015]], "relaxed_in": "r²SCAN+U (U = 1 eV on Cr)", "starting_structure": "a calculated one from the Alexandria database"}, "values": {"band_gap_eV": 4.71, "gap_type": "indirect", "least_direct_gap_eV": 4.9, "band_gap_with_spin_orbit_eV": 4.71, "sizes_of_the_largest_moments_within_atomic_spheres_μB": {"Cr": 2.51}}, "ground_state": {"method": "r²SCAN+U", "program": "dft", "energy_above_hull_meV_per_atom": 45, "band_gap_eV": 3.3, "band_gap_with_spin_orbit_eV": 3.3, "magnetic_order": "antiferromagnetic"}, "notes_on_the_results": {"notes": ["Spin–orbit coupling doesn't change the gap in r²SCAN+U on this structure, and so is taken not to change HSE06's.", "The remaining notes are on the crystal's structure and ground state.", "In its magnetic order, a distortion shifts atoms by up to 0.01 Å, which is averaged out in the structure that is given."]}, "run_times": {"this_property": ["HSE06 single point with band energies (30 atoms, 18 k-points, bands at 5 k-points, spin-polarised): 2.6 min on 16 vCPUs (Intel Xeon)."]}}